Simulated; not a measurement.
{"formula": "Ni3PtGa4", "space_group": "R3", "property": "electric field gradients and quadrupole couplings", "method": {"name": "r²SCAN", "program": "our DFT code", "known_error": "These runs use's own PAW data, which differ from the ground state's."}, "notes": ["The gradients are for atoms at rest. Vzz is the tensor's principal value of largest size. A coupling is the size of eQVzz/h, for the isotope's tabulated quadrupole moment Q (Stone, IAEA, INDC(NDS)-0833, 2021). A site's number counts its element's sites in the structure's order.", "Spin–orbit coupling is left out, which can move the gradients at and beside Pt. In our tests it moved some heavy elements' by next to nothing, and Bi's in Bi₂Se₃ by over half.", "We haven't compared a gradient at Pt with measurement, so the known error doesn't cover it."], "caution": "Some of these results are doubtful; see the notes after them.", "structure": {"cell": {"a": 6.636, "c": 8.178}, "sites": [["Ni", "9b", 0.0235, 0.7622, 0], ["Pt", "3a", 0, 0, 0.5195], ["Ga", "3a", 0, 0, 0.2138], ["Ga", "9b", 0.1039, 0.4044, 0.4398]], "relaxed_in": "r²SCAN", "starting_structure": "a calculated one from the Materials Project"}, "values": {"sites": {"Ni": {"Vzz_1e21_V_per_m2": 0.68, "asymmetry": 0.9, "isotope": "61Ni", "quadrupole_coupling_size_MHz": 2.65, "highest_NQR_line_MHz": 1.5}, "Pt": {"Vzz_1e21_V_per_m2": 1.61, "asymmetry": 0.0, "Vzz_axis": "along c (towards a neighbouring Ga)"}, "Ga1": {"Vzz_1e21_V_per_m2": -7.41, "asymmetry": 0.0, "isotope": "69Ga", "quadrupole_coupling_size_MHz": 30.6, "highest_NQR_line_MHz": 15.3}, "Ga2": {"Vzz_1e21_V_per_m2": -6.37, "asymmetry": 0.13, "isotope": "69Ga", "quadrupole_coupling_size_MHz": 26.3, "highest_NQR_line_MHz": 13.2}}}, "ground_state": {"method": "r²SCAN", "program": "our DFT code", "energy_above_hull_meV_per_atom": 16, "magnetic_order": "none"}, "notes_on_the_results": {"notes": ["By Löwdin's projections in our DFT code, Pt's d orbitals hold 8.99 electrons, and dxy + dx²−y² − (dxz + dyz)/2 − dz² is +0.05, with z along the axis of Vzz. These counts move charge from anions to cations, so they compare only between sites with like neighbours, and to about 0.03 electron. A positive imbalance makes Vzz more positive, but uneven p orbitals, which aren't counted, often outweigh it.", "The gradient at Pt is what is left of large parts that cancel.", "The gradient at Ni is less sure than the known error says. In our repeats of gradients over 0.3 × 10²¹ V/m² that passed our other checks, our DFT code's and VASP's sizes differed by over a quarter at 17 of 48 sites of Ni, against 4% of the sites of most other elements.", "At Ni, Ga1 and Ga2, a coarser mesh of k-points may change the gradient by up to a quarter, or by 0.04 × 10²¹ V/m² where it is small.", "Where the asymmetry is near 1, Vzz's sign and axis say little."]}, "run_times": {"this_property": ["Our DFT code, r²SCAN single point with electric field gradients (8 atoms, 4,000 k-points): 67 s on 16 vCPUs (Intel Xeon).", "Our DFT code, r²SCAN single point with electric field gradients on a coarser k-mesh as a check (8 atoms, 2,000 k-points): 1.7 min on 4 vCPUs (Intel Xeon).", "Our DFT code, r²SCAN single point (8 atoms, 864 k-points): 53 s on 4 vCPUs (AMD EPYC).", "Together these used 28 vCPU-minutes."]}}